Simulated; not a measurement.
{"formula": "Tl2CdSnBr6", "space_group": "R3", "property": "electric field gradients and quadrupole couplings", "method": {"name": "r²SCAN+rVV10", "program": "dft", "known_error": "In our tests on 74 crystals, 83 quadrupole couplings of various elements lay typically 10% from the measured ones, and within 25% four times in five, though small ones can be far off."}, "notes": ["The gradients are for atoms at rest. Vzz is the tensor's principal value of largest size. A coupling is the size of eQVzz/h, for the isotope's tabulated quadrupole moment Q (Stone, IAEA, INDC(NDS)-0833, 2021). A site's number counts its element's sites in the structure's order.", "Spin–orbit coupling is left out, which can move the gradients at and beside Tl and Sn. In our tests it moved some heavy elements' by next to nothing, and Bi's in Bi₂Se₃ by over half.", "We haven't compared a gradient at Tl1 and Tl2 with measurement, so the known error doesn't cover it.", "The remaining notes are on the crystal's structure and ground state.", "Without spin–orbit coupling, the gap in r²SCAN+rVV10 of a halide of Tl or Pb is typically about 10% too narrow."], "structure": {"cell": {"a": 7.866, "c": 18.792}, "sites": [["Tl", "3a", 0, 0, 0], ["Tl", "3a", 0, 0, 0.4986], ["Cd", "3a", 0, 0, 0.7261], ["Sn", "3a", 0, 0, 0.2266], ["Br", "9b", 0.0045, 0.417, 0.4688], ["Br", "9b", 0.0899, 0.7352, 0.3044]], "relaxed_in": "r²SCAN+rVV10", "starting_structure": "a calculated one from the Alexandria database"}, "values": {"sites": {"Tl1": {"Vzz_1e21_V_per_m2": 6.68, "asymmetry": 0.0}, "Tl2": {"Vzz_1e21_V_per_m2": 5.0, "asymmetry": 0.0}, "Cd": {"Vzz_1e21_V_per_m2": 1.03, "asymmetry": 0.0}, "Sn": {"Vzz_1e21_V_per_m2": 1.4, "asymmetry": 0.0}, "Br1": {"Vzz_1e21_V_per_m2": 21.1, "asymmetry": 0.16, "Vzz_axis": "towards a neighbouring Cd", "isotope": "79Br", "quadrupole_coupling_size_MHz": 158, "highest_NQR_line_MHz": 79.2}, "Br2": {"Vzz_1e21_V_per_m2": 19.7, "asymmetry": 0.16, "Vzz_axis": "at 15° to its shortest bond (to Cd)", "isotope": "79Br", "quadrupole_coupling_size_MHz": 147, "highest_NQR_line_MHz": 73.8}}}, "ground_state": {"method": "r²SCAN+rVV10", "program": "dft", "energy_above_hull_meV_per_atom": 58, "magnetic_order": "none"}, "notes_on_the_results": {"notes": ["By Löwdin's projections, Br1's p orbital along the axis of Vzz holds 1.73 electrons, and the two across it 1.87 each on average; Br2's p orbital along the axis of Vzz holds 1.72 electrons, and the two across it 1.87 each on average. These counts move charge from anions to cations, so they compare only between sites with like neighbours, and to about 0.03 electron. In our tests an imbalance of under 0.2 electron followed the gradient poorly."]}, "run_times": {"this_property": ["r²SCAN+rVV10 single point with electric field gradients (10 atoms, 5×5×5 k-mesh): 48 s on 4 vCPUs (Intel Xeon).", "r²SCAN+rVV10 single point (10 atoms, 5×5×5 k-mesh): 45 s on 4 vCPUs (Intel Xeon).", "Together these used 6.2 vCPU-minutes."]}}